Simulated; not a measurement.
{"formula": "YPtSb", "space_group": "F-43m", "property": "relaxed structure and ground state", "method": {"name": "PBE0", "program": "dft", "in_general": "The crystal is relaxed with density functional theory in a plane-wave PAW code, using PBE0, a hybrid functional with a quarter of exact exchange, with spin. DFT starts from a learned potential's guess (PET-MAD or PET-OMat) where that lies near the starting structure, and from the starting structure too where the guess goes far. A few collinear magnetic orders are tried wherever a moment survives, and the relaxation keeps the starting symmetry unless such an order lowers it. All this is at 0 K, for perfectly ordered crystals, without zero-point energy, spin–orbit coupling, a Hubbard U or long-range dispersion forces. Here r²SCAN relaxes each crystal first and searches its magnetic orders. PBE0 then relaxes it again on a coarser k-mesh, and its energy is corrected to the usual mesh by the change that r²SCAN shows between the two. In HSE06, where we tested it, that leaves an error of about 2 meV per atom in an insulator, and up to 20 in a metal. Where both functionals give a crystal no moments and a gap of over 0.15 eV, and r²SCAN shows that the coarser mesh displaces its structure, that is corrected in the same way."}, "structure": {"cell": {"a": 6.563}, "sites": [["Y", "4a", 0, 0, 0], ["Pt", "4c", 0.25, 0.25, 0.25], ["Sb", "4b", 0.5, 0.5, 0.5]], "relaxed_in": "PBE0", "starting_structure": "a measured one from the Crystallography Open Database", "before_relaxation": {"space_group": "F-43m", "cell": {"a": 6.516}, "sites": [["Y", "4a", 0, 0, 0], ["Pt", "4c", 0.25, 0.25, 0.25], ["Sb", "4b", 0.5, 0.5, 0.5]]}}, "values": {"volume_Å3_per_atom": 23.56, "density_g_per_cm3": 9.53, "formation_energy_eV_per_atom": -1.454, "band_gap_eV": 1.47, "least_direct_gap_eV": 1.47, "magnetic_order": "none"}, "measured": ["Measured at an unlisted temperature: a = 6.516 Å (Proc. Rare Earth Res. Conf., 11th 2, 642, 1974; COD 1537831). The relaxed volume is 2.2% larger."], "notes_on_the_results": {"notes": ["Relaxed YPtSb: space group F-43m, 3 atoms in the primitive cell, 23.56 Å³ per atom, 9.53 g/cm³", "Neighbours: Y has 4 Pt at 2.84 Å and 6 Sb at 3.28 Å. Pt has 4 Sb at 2.84 Å and 4 Y at 2.84 Å. Sb has 4 Pt at 2.84 Å and 6 Y at 3.28 Å.", "Formation energy: −1.454 eV per atom, from hcp Y (space group P6_3/mmc, ferromagnetic in the lowest state that our search found in PBE0, unlike the real metal), fcc Pt (space group Fm-3m, ferromagnetic in the lowest state that our search found in PBE0, unlike the real metal) and rhombohedral Sb (space group R-3m).", "Magnetism: no moments. No lower state with moments came from a search in r²SCAN, or from a start with high spins in PBE0.", "r²SCAN had relaxed the crystal to 23.79 Å³ per atom.", "Band gap (PBE0): 1.47 eV, direct, at Γ. On this structure r²SCAN's gap is 0.53 eV, and direct."]}, "run_times": {"this_calculation": ["r²SCAN single point, 4 runs (3 atoms): from 4 s (5×5×5 k-mesh, spin-polarised) to 9 s (8×8×8 k-mesh) on 4 vCPUs (Intel Xeon), summing to 24 s.", "r²SCAN relaxation (3 atoms, 7×7×7 k-mesh, 4 steps): 4 s on 4 vCPUs (Intel Xeon).", "PBE0 single point, 3 runs (3 atoms): from 4 s (5×5×5 k-mesh) to 13 s (6×6×6 k-mesh) on 16 vCPUs (AMD EPYC), summing to 25 s.", "PBE0 single point (3 atoms, 5×5×5 k-mesh, spin-polarised): 24 s on 16 vCPUs (AMD EPYC).", "PBE0 relaxation (3 atoms, 5×5×5 k-mesh, 4 steps): 15 s on 16 vCPUs (Intel Xeon).", "r²SCAN single point with band energies, 2 runs (3 atoms, 7×7×7 k-mesh): 4 s (bands at 2 k-points) and 6 s (bands at 72 k-points) on 4 vCPUs (Intel Xeon).", "Together these used 20 vCPU-minutes."]}}